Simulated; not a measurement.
{"formula": "CaY2MgAu4", "space_group": "R-3m", "property": "Bader charges", "method": {"name": "r²SCAN, with Bader's analysis of the density", "program": "our DFT code", "known_error": "In our tests on over 100 crystals, our DFT code's and VASP's mean charges of an element differed by 0.01 e in the median, and by about 0.3 e at most, in perchlorates, where our DFT code's match a calculation with all the electrons."}, "notes": ["Sites are numbered by element in the order of the structure's list, and are given only where an element's atoms differ by 0.05 e or more.", "A Bader charge is not an oxidation state: in a salt it's usually smaller, and in an alloy it also counts how the atoms share the space.", "Our own script averages the atoms' charges, and gives any maximum of the density on a bond between two like atoms of a non-metal or metalloid to those atoms.", "Electrons between the atoms, as in an electride, count as an atom's unless the density has a maximum there.", "The values leave out spin–orbit coupling."], "structure": {"cell": {"a": 4.974, "c": 24.337}, "sites": [["Ca", "3a", 0, 0, 0], ["Y", "6c", 0, 0, 0.2466], ["Mg", "3b", 0, 0, 0.5], ["Au", "6c", 0, 0, 0.1252], ["Au", "6c", 0, 0, 0.3791]], "relaxed_in": "r²SCAN", "starting_structure": "a calculated one from the Alexandria database"}, "values": {"mean_charges_e": {"Ca": 1.37, "Y": 1.76, "Mg": 1.55, "Au": -1.61}, "charges_of_unlike_sites_e": {"Au1": -1.68, "Au2": -1.54}, "mean_basin_volumes_Å3": {"Ca": 12.9, "Y": 15.2, "Mg": 6.7, "Au": 30.9}}, "ground_state": {"method": "r²SCAN", "program": "our DFT code", "energy_above_hull_meV_per_atom": 29, "magnetic_order": "none"}, "run_times": {"this_property": ["Our DFT code, r²SCAN single point with Bader charges (8 atoms, 500 k-points): 14 s on 4 vCPUs (AMD EPYC)."]}}